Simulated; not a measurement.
{"formula": "Ca2MgIrO6", "space_group": "P2_1/c", "property": "refractive index and optical absorption", "method": {"name": "r²SCAN by independent particles, moved to HSE06's gap, without excitons, local fields, phonons or spin–orbit coupling", "program": "dft", "known_error": "We have no test on magnets, and in our tests on 54 other crystals with direct gaps over 1.2 eV, it missed the refractive index measured below the gap by 3% on average."}, "notes": ["Spin–orbit coupling, which is left out, may change the gap and this spectrum.", "The onsets share the error of HSE06's gap. In our one test on a magnet of a 4d or 5d metal HSE06's gap was about 2 eV wider than the measured one, and in 44 magnetic insulators of 3d metals it missed by 0.7 eV on average.", "The remaining notes are on the crystal's structure and ground state.", "The ground state's band edges weren't searched for again with spin–orbit coupling, so its gap with that may be too wide. The ground state's two gaps alone don't show whether spin–orbit coupling has inverted the bands.", "The magnetic orders were compared without spin–orbit coupling, which is strong on Ir, and can change which is lowest.", "r²SCAN can choose the wrong magnetic order, or give one to a crystal that really has none."], "caution": "Some of these results are doubtful; see the notes after them.", "structure": {"cell": {"a": 5.384, "b": 5.546, "c": 9.377, "beta": 125.02}, "sites": [["Ca", "4e", 0.2614, 0.0548, 0.7486], ["Mg", "2a", 0, 0, 0], ["Ir", "2d", 0.5, 0, 0.5], ["O", "4e", 0.1688, 0.0263, 0.258], ["O", "4e", 0.2554, 0.6961, 0.0445], ["O", "4e", 0.3565, 0.214, 0.0487]], "relaxed_in": "r²SCAN", "starting_structure": "a calculated one from the Alexandria database"}, "values": {"refractive_index_at_long_wavelengths": 2.47, "electronic_permittivity": 6.08, "refractive_index_at_589_nm": 3.21, "refractive_index_at_589_nm_by_polarisation": {"at 46° from a": 3.02, "at 19° from c": 3.08, "at 30° from b": 3.52}, "birefringence_at_long_wavelengths": 0.106, "birefringence_at_589_nm": 0.499, "abbe_number": null, "onset_of_direct_absorption_at_1_per_μm_eV": 2.04, "onset_above_band_gap_eV": 0.41, "onset_of_direct_absorption_at_10_per_μm_eV": 2.26, "direct_absorption_at_589_nm_per_μm": 1.9, "efficiency_of_an_ideal_solar_cell_0.5_μm_thick_by_direct_absorption_percent": 18.5}, "ground_state": {"method": "r²SCAN", "program": "dft", "energy_above_hull_meV_per_atom": 0, "magnetic_order": "antiferromagnetic"}, "notes_on_the_results": {"notes": ["Every transition is moved up by 1.16 eV, which makes the least direct gap 1.63 eV, as in HSE06. That is also its band gap.", "The transition across r²SCAN's least direct gap is forbidden or nearly so: its Kane energy 2|p|²/m is under 0.01 eV. No transition at that point up to 3.0 eV higher has a mean Kane energy of 1 eV.", "Direct absorption that is under 1 per μm, but can still matter in a thick piece, begins at the least direct gap of 1.63 eV.", "Some polarisation reaches 1 per μm at 2.00 eV, and at 2.12 eV all of them do, a spread of 0.12 eV. The first polarisation lies at 39° from b and the last at 33° from a, 82° apart.", "Up to 9 eV, the mean ε₂, smoothed, has peaks of 9.6 at 2.5 eV, 9.8 at 3.7 eV, 1.1 at 5.7 eV and 4.8 at 7.6 eV.", "Light of 589 nm lies above the direct gap, so the index there is the real part of a complex one, which we haven't tested and which can change fast with the wavelength. The mean index doesn't rise from 656 nm to 486, where it is 2.89 and 1.99, so it has no Abbe number.", "Sunlight (AM1.5G) offers 24.7 mA/cm² above the band gap of 1.63 eV, of which a film 500 nm thick on a mirror, with no reflection at its front, absorbs 15.3. With only the radiative loss of a perfect absorber with that gap, a film's efficiency would be 18.5%. That is as uncertain as the absorption near the edge.", "The shift exceeds the gap that it corrects, so the strength of the absorption near the edge is uncertain. Where that absorption is strong, the index is uncertain too, even at long wavelengths. In a magnet one shift for all transitions is crude, and those within an ion's own shell, which colour many such crystals, are missing. If p, d or f levels of Ir form a band edge, spin–orbit coupling mixes them, which can brighten a weak or forbidden transition, though not one that parity forbids, and can shrink the spread between polarisations.", "HSE06 can hold up moments and open a false gap in a compound of a 4d or 5d metal that is really a metal, as many ruthenates and molybdates are.", "The remaining notes are on the crystal's structure and ground state.", "Without a U, the gap in r²SCAN of a compound with moments on an open d shell can be several times too narrow."]}, "run_times": {"this_property": ["HSE06 single point with band energies (40 atoms, 16 k-points, bands at 1 k-point, spin-polarised): 54 s on 32 vCPUs (AMD EPYC).", "r²SCAN single point with independent-particle optics, 2 runs (40 atoms, 96 k-points, spin-polarised): 96 s (1 k-point for the optics, 105 empty bands) and 86 min (166 empty bands) on 16 vCPUs (AMD EPYC).", "Together these used 24 vCPU-hours."]}}